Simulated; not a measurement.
{"formula": "C12H10CoKN10", "space_group": "C2/c", "property": "band gap under pressure", "method": {"name": "r²SCAN+rVV10, from cells of slightly less and more volume with the shape and atoms relaxed, at 0 K", "program": "dft", "known_error": "In our tests of r²SCAN on nine mostly stiff crystals without moments, the gap's dE/d ln V was on average 1.0 eV from the measured one and its dE/dP 7 meV per GPa, though a soft crystal's error per GPa can be many times that."}, "notes": ["The remaining notes are on the crystal's structure and ground state.", "The gap in r²SCAN+rVV10 is typically 20 to 30% too narrow, by our tests."], "values": {"gap_slope_with_pressure_meV_per_GPa": -85.7, "gap_slope_with_log_volume_eV": 1.54, "least_direct_gap_slope_with_log_volume_eV": 1.39, "hydrostatic_bulk_modulus_GPa": 18.0}, "structure": {"cell": {"a": 13.161, "b": 8.715, "c": 14.898, "beta": 111.92}, "sites": [["K", "4e", 0, 0.2478, 0.25], ["Co", "4c", 0.25, 0.25, 0], ["C", "8f", 0.118, 0.3494, 0.568], ["C", "8f", 0.12, 0.2228, 0.6971], ["C", "8f", 0.1248, 0.1185, 0.6311], ["C", "8f", 0.1598, 0.273, 0.0715], ["C", "8f", 0.1665, 0.0858, 0.9291], ["C", "8f", 0.1676, 0.3961, 0.9087], ["N", "8f", 0.1077, 0.2902, 0.119], ["N", "8f", 0.1208, 0.022, 0.3871], ["N", "8f", 0.1166, 0.3649, 0.6563], ["N", "8f", 0.1208, 0.4913, 0.8541], ["N", "8f", 0.1236, 0.2004, 0.552], ["H", "8f", 0.114, 0.44, 0.5178], ["H", "8f", 0.1112, 0.467, 0.687], ["H", "8f", 0.1178, 0.2082, 0.7678], ["H", "8f", 0.1227, 0.1523, 0.4889], ["H", "8f", 0.1279, -0.0049, 0.633]], "relaxed_in": "r²SCAN+rVV10", "starting_structure": "a measured one from the Crystallography Open Database"}, "ground_state": {"method": "r²SCAN+rVV10", "program": "dft", "energy_above_hull_meV_per_atom": 200, "band_gap_eV": 4.45, "magnetic_order": "none"}, "notes_on_the_results": {"notes": ["With 2% less and more volume (steps of 0.02 in ln V), and the shape and atoms relaxed, the pressure changes by +0.38 and −0.34 GPa, which is a bulk modulus of 18.0 GPa. Each 1% of volume changes a by 0.67%, b by 0.10% and c by 0.12%, and the angles too.", "The r²SCAN+rVV10 gap changes by −31 meV when squeezed and by +30 meV when stretched, so dE/d ln V is 1.54 eV and dE/dP is −85.7 meV per GPa.", "The least direct gap changes by −28 meV when squeezed and by +27 meV when stretched, so its dE/d ln V is 1.39 eV and its dE/dP is −77.2 meV per GPa."]}, "run_times": {"this_property": ["r²SCAN+rVV10 relaxation in a fixed cell, 9 runs (68 atoms, 63 k-points): from 16 s (1 step) to 99 s (4 steps) on 16 vCPUs, summing to 8.9 min.", "r²SCAN+rVV10 single point with band energies, 3 runs (68 atoms, 15 k-points, bands at 32 k-points): 16 to 23 s each on 16 vCPUs, summing to 61 s.", "Together these used 2.6 vCPU-hours."]}}